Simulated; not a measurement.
{"material": "amorphous Ga₀.₈Zn₀.₂O₁.₄ on InP", "family": "amorphous insulators on silicon, germanium and other cubic channels", "design": {"channel": "InP", "host": "Ga", "guest": "Zn", "share": 0.2, "nitrogen": 0}, "what": "one periodic stack of amorphous Ga₀.₈Zn₀.₂O₁.₄ and InP(001), with two interfaces", "formula": "Ga60In48Zn15O117P40", "method": "A stack is periodic, with two abrupt interfaces on InP(001), and has no native oxide, interlayer, hydrogen or fixed charge. Both of the channel's faces end in In. The insulator has just enough extra anions to take the electrons of the faces' cut bonds. The insulator was melted and quenched between the faces by the learned potential PET-MAD, with every mass set to 25 u, under restraints that keep the channel whole, its back bonds free of anions, the anions apart and the film unpolarised. Then r²SCAN relaxed it for up to about eight steps at one k-point, with the channel's inner planes held, and lined up the two sides by the potentials at their atoms. The insulator's edges are medians over 6 cells of the glass alone, which PET-MAD quenched and r²SCAN relaxed. They are from PBE0 with 1/ε∞ of exact exchange, in one snapshot of PET-MAD's zero-point and 300 K vibrations. The channel's edges are HSE06's at r²SCAN's lattice, with the valence edge raised as spin–orbit coupling raises r²SCAN's. The code is our DFT code, but for the channel's lattice and spin–orbit shift and the glass's ε∞, which are VASP's.", "check_against_measurements": {"summary": "This method failed its check, against internal photoemission from one group on 12 channels and photoemission from seven groups on silicon. Between channels, a change in the insulator's conduction edge over the channel's valence edge was 0.68 eV off (root mean square), where 0.5 was allowed and predicting no change gives 0.70. A change of insulator was 0.69 eV off for electrons, against 0.64, and 0.87 for holes, against 0.92. Without silica, both were about twice as far off as predicting no change. Against internal photoemission, the conduction edges of insulators other than silica lay 0.5 eV too low on silicon, on average, and 0.5 eV too high on germanium. Barriers for holes were 0.7 eV too high on average, and Al₂O₃'s and HfO₂'s on silicon 0.9 to 2.3 eV too high. Nine of the alloy channels weren't compared, SiGe among them. The channel's gap, which the barrier for electrons subtracts, is unchecked, as are the density, the permittivity and the bonds.", "properties": {}}, "caveats": ["The potential feels no long-range field, and it sets where the ions near the interface end up, and so the interface's dipole. Melting eight pairs again in r²SCAN moved their mean barriers by up to 0.7 eV, and the standard errors leave that out.", "A stack has a gap if r²SCAN gives it over 0.3 eV at its one k-point. The others are averaged in, and the mean is unsound if they are the majority.", "By our own rule, a cell is partly crystallised if its cations' strongest Bragg peak is over half a perfect crystal's. Glassy ones have 0.15 to 0.4 of it, and some lie between.", "The hybrid's gaps of these glasses can miss those of real films by about 2 eV either way. Silica's is 9.9 eV against a measured 8.9 (Afanas'ev and Stesmans, 2000)."], "this_stack": {"electron_barrier_ev": 0.578, "hole_barrier_ev": 2.735, "r2scan_gap_at_one_k_point_ev": 1.473}, "mean_of_all_stacks": {"electron_barrier_ev": 0.401, "hole_barrier_ev": 2.91, "percent_with_a_gap": 100.0}, "partly_crystallised": false, "strongest_bragg_peak_of_the_cations": 0.159, "mean_atom_of_the_channel_faces": {"bonds_to_insulator_anions": 2.438, "bonds_to_insulator_cations": 0.375, "bonds_along_the_face": 0.0, "share_with_under_four_bonds": 0.0}, "largest_force_left_ev_angstrom": 0.484, "quench_ps": 15.0, "structure_from_learned_potential": {"lattice_angstrom": [[11.81, 0.0, 0.0], [0.0, 11.81, 0.0], [0.0, 0.0, 34.993]], "sites_fractional": [["In", 0.9424, 0.9913, 0.4241], ["In", 0.2822, 0.2738, 0.4204], ["In", 0.0017, 0.4942, 0.4264], ["In", 0.2507, 0.7503, 0.4124], ["In", 0.5015, 0.9661, 0.4155], ["In", 0.7447, 0.2978, 0.4325], ["In", 0.5166, 0.488, 0.4268], ["In", 0.7396, 0.7351, 0.4164], ["P", 0.1278, 0.3732, 0.3821], ["P", 0.388, 0.1222, 0.3809], ["P", 0.1085, 0.8875, 0.3835], ["P", 0.3856, 0.6145, 0.3801], ["P", 0.6308, 0.3787, 0.3779], ["P", 0.857, 0.1404, 0.3814], ["P", 0.632, 0.8651, 0.3721], ["P", 0.882, 0.6181, 0.3809], ["In", 0.9996, 0.2461, 0.3397], ["In", 0.2478, 0.0031, 0.3399], ["In", 0.001, 0.7526, 0.3387], ["In", 0.25, 0.4998, 0.3387], ["In", 0.5046, 0.2504, 0.3375], ["In", 0.7558, 0.008, 0.3365], ["In", 0.4941, 0.742, 0.3356], ["In", 0.7539, 0.5024, 0.3368], ["P", 0.125, 0.125, 0.2953], ["P", 0.375, 0.375, 0.2953], ["P", 0.125, 0.625, 0.2953], ["P", 0.375, 0.875, 0.2953], ["P", 0.625, 0.125, 0.2953], ["P", 0.875, 0.375, 0.2953], ["P", 0.625, 0.625, 0.2953], ["P", 0.875, 0.875, 0.2953], ["In", 0.0, 0.0, 0.2531], ["In", 0.25, 0.25, 0.2531], ["In", 0.0, 0.5, 0.2531], ["In", 0.25, 0.75, 0.2531], ["In", 0.5, 0.0, 0.2531], ["In", 0.75, 0.25, 0.2531], ["In", 0.5, 0.5, 0.2531], ["In", 0.75, 0.75, 0.2531], ["P", 0.125, 0.375, 0.2109], ["P", 0.375, 0.125, 0.2109], ["P", 0.125, 0.875, 0.2109], ["P", 0.375, 0.625, 0.2109], ["P", 0.625, 0.375, 0.2109], ["P", 0.875, 0.125, 0.2109], ["P", 0.625, 0.875, 0.2109], ["P", 0.875, 0.625, 0.2109], ["In", 0.0, 0.25, 0.1687], ["In", 0.25, 0.0, 0.1687], ["In", 0.0, 0.75, 0.1687], ["In", 0.25, 0.5, 0.1687], ["In", 0.5, 0.25, 0.1687], ["In", 0.75, 0.0, 0.1687], ["In", 0.5, 0.75, 0.1687], ["In", 0.75, 0.5, 0.1687], ["P", 0.125, 0.125, 0.1266], ["P", 0.375, 0.375, 0.1266], ["P", 0.125, 0.625, 0.1266], ["P", 0.375, 0.875, 0.1266], ["P", 0.625, 0.125, 0.1266], ["P", 0.875, 0.375, 0.1266], ["P", 0.625, 0.625, 0.1266], ["P", 0.875, 0.875, 0.1266], ["In", 0.0025, 0.9998, 0.082], ["In", 0.2549, 0.2476, 0.0844], ["In", 0.0064, 0.4978, 0.0843], ["In", 0.2467, 0.7511, 0.0814], ["In", 0.5032, 0.9984, 0.0848], ["In", 0.7503, 0.2496, 0.0813], ["In", 0.5093, 0.4867, 0.0821], ["In", 0.7524, 0.7508, 0.0864], ["P", 0.1368, 0.375, 0.0428], ["P", 0.3844, 0.1243, 0.0422], ["P", 0.1223, 0.878, 0.0375], ["P", 0.3804, 0.617, 0.0411], ["P", 0.6225, 0.3579, 0.0356], ["P", 0.8844, 0.1295, 0.0364], ["P", 0.64, 0.8847, 0.043], ["P", 0.8812, 0.6323, 0.0466], ["In", 0.0034, 0.2696, 0.9959], ["In", 0.265, 0.0079, 0.9964], ["In", 0.9678, 0.7654, 0.9959], ["In", 0.2684, 0.4832, 0.9963], ["In", 0.5001, 0.1912, 0.9834], ["In", 0.7592, 0.0025, 0.9943], ["In", 0.5375, 0.7274, 0.01], ["In", 0.7666, 0.4951, 0.0062], ["Ga", 0.0502, 0.9931, 0.6964], ["Ga", 0.6727, 0.4374, 0.5196], ["Ga", 0.6348, 0.7328, 0.7011], ["Ga", 0.3941, 0.2288, 0.6885], ["O", 0.0204, 0.4339, 0.5559], ["Ga", 0.815, 0.0208, 0.6426], ["O", 0.7587, 0.7411, 0.6668], ["Ga", 0.6805, 0.2046, 0.9204], ["Zn", 0.8195, 0.7879, 0.839], ["Ga", 0.019, 0.4936, 0.9501], ["O", 0.8103, 0.8209, 0.5799], ["O", 0.7169, 0.5887, 0.9038], ["Ga", 0.8252, 0.1421, 0.4994], ["O", 0.3036, 0.7298, 0.908], ["Ga", 0.9368, 0.416, 0.5081], ["O", 0.331, 0.3088, 0.728], ["Ga", 0.7186, 0.8983, 0.4882], ["O", 0.9667, 0.6678, 0.5611], ["O", 0.2099, 0.1454, 0.4545], ["Ga", 0.3785, 0.6879, 0.7003], ["Ga", 0.38, 0.4322, 0.8421], ["O", 0.887, 0.0379, 0.8233], ["Ga", 0.7815, 0.4233, 0.7164], ["O", 0.0469, 0.7243, 0.6593], ["Ga", 0.2954, 0.0867, 0.4949], ["O", 0.9178, 0.9291, 0.6692], ["O", 0.6989, 0.4826, 0.6775], ["O", 0.4139, 0.7071, 0.7582], ["O", 0.6272, 0.8795, 0.7234], ["Ga", 0.657, 0.8825, 0.7751], ["O", 0.1825, 0.7256, 0.5172], ["O", 0.6558, 0.1064, 0.9617], ["Ga", 0.1647, 0.3981, 0.5378], ["O", 0.141, 0.0812, 0.8318], ["O", 0.1788, 0.9465, 0.6667], ["Ga", 0.8729, 0.9503, 0.5609], ["O", 0.5543, 0.8058, 0.8064], ["Zn", 0.5631, 0.8372, 0.864], ["O", 0.7893, 0.1543, 0.6677], ["O", 0.1604, 0.589, 0.9625], ["O", 0.4046, 0.9615, 0.616], ["O", 0.7164, 0.8969, 0.8603], ["O", 0.5269, 0.6829, 0.8805], ["O", 0.6155, 0.6372, 0.4465], ["O", 0.4412, 0.4925, 0.7624], ["O", 0.9148, 0.4218, 0.9842], ["Ga", 0.1619, 0.8052, 0.6405], ["Ga", 0.6766, 0.1582, 0.7561], ["O", 0.9048, 0.7564, 0.885], ["O", 0.3393, 0.3471, 0.9633], ["O", 0.7194, 0.7507, 0.5116], ["O", 0.8722, 0.0733, 0.595], ["Ga", 0.9348, 0.871, 0.9183], ["O", 0.2884, 0.2129, 0.6514], ["Zn", 0.7693, 0.4935, 0.6259], ["O", 0.3886, 0.0765, 0.9539], ["Ga", 0.5569, 0.5961, 0.5855], ["O", 0.7801, 0.0023, 0.5216], ["O", 0.6305, 0.53, 0.8103], ["O", 0.4013, 0.0703, 0.6844], ["Ga", 0.4278, 0.3364, 0.768], ["O", 0.3354, 0.9543, 0.5153], ["O", 0.1567, 0.6214, 0.4361], ["O", 0.7771, 0.3323, 0.6041], ["O", 0.6802, 0.9461, 0.6315], ["Ga", 0.7051, 0.7887, 0.6174], ["O", 0.5803, 0.5596, 0.5332], ["O", 0.1668, 0.1152, 0.527], ["O", 0.6682, 0.1568, 0.8676], ["O", 0.0116, 0.9139, 0.5421], ["O", 0.5884, 0.189, 0.6252], ["O", 0.2937, 0.2154, 0.8963], ["O", 0.2457, 0.507, 0.5126], ["Ga", 0.7367, 0.0393, 0.8422], ["Ga", 0.2486, 0.9698, 0.8424], ["O", 0.9801, 0.0084, 0.8983], ["Ga", 0.1972, 0.7376, 0.947], ["Ga", 0.0002, 0.1014, 0.8549], ["O", 0.5931, 0.1053, 0.7146], ["O", 0.6206, 0.3967, 0.4713], ["O", 0.2121, 0.1028, 0.6002], ["Ga", 0.9053, 0.9841, 0.7716], ["O", 0.7831, 0.3778, 0.8417], ["Zn", 0.1208, 0.0089, 0.9275], ["O", 0.5305, 0.7761, 0.9526], ["Ga", 0.407, 0.8414, 0.7877], ["O", 0.8575, 0.8813, 0.9647], ["O", 0.8835, 0.2491, 0.5328], ["O", 0.4371, 0.976, 0.7628], ["O", 0.5691, 0.9141, 0.4717], ["O", 0.2833, 0.8451, 0.8165], ["O", 0.5427, 0.2782, 0.9328], ["O", 0.6583, 0.6182, 0.9834], ["O", 0.3194, 0.4618, 0.8895], ["Ga", 0.4199, 0.862, 0.4874], ["O", 0.552, 0.2423, 0.7865], ["O", 0.0743, 0.836, 0.9443], ["Ga", 0.2886, 0.049, 0.6444], ["Ga", 0.4952, 0.974, 0.7129], ["Ga", 0.9139, 0.7711, 0.6789], ["O", 0.8114, 0.8497, 0.7806], ["O", 0.0876, 0.3309, 0.4958], ["Ga", 0.3035, 0.5884, 0.7761], ["Ga", 0.1434, 0.6025, 0.4875], ["O", 0.3732, 0.0798, 0.8419], ["Zn", 0.2619, 0.4404, 0.6967], ["Ga", 0.6439, 0.2138, 0.6782], ["O", 0.8859, 0.3757, 0.4561], ["Ga", 0.7853, 0.4966, 0.809], ["O", 0.1519, 0.1276, 0.9652], ["O", 0.0249, 0.9371, 0.7444], ["Ga", 0.5348, 0.473, 0.6667], ["Ga", 0.9945, 0.385, 0.6561], ["O", 0.7107, 0.1631, 0.4669], ["Ga", 0.5424, 0.6135, 0.7779], ["O", 0.8277, 0.5027, 0.7582], ["Ga", 0.6242, 0.3118, 0.5944], ["O", 0.3046, 0.7214, 0.6467], ["Ga", 0.2216, 0.2568, 0.941], ["O", 0.367, 0.8667, 0.4373], ["Ga", 0.8262, 0.6744, 0.7625], ["O", 0.4068, 0.3615, 0.4489], ["Ga", 0.3828, 0.6125, 0.8876], ["Zn", 0.6305, 0.2982, 0.8392], ["O", 0.1688, 0.8438, 0.5902], ["Zn", 0.6105, 0.543, 0.8642], ["O", 0.9985, 0.2506, 0.8633], ["Ga", 0.0844, 0.1798, 0.4875], ["Ga", 0.8899, 0.3423, 0.8827], ["O", 0.8087, 0.5072, 0.5274], ["O", 0.2386, 0.3318, 0.5782], ["O", 0.8322, 0.1092, 0.7492], ["Ga", 0.4052, 0.8425, 0.9302], ["Ga", 0.3736, 0.0691, 0.9003], ["O", 0.8159, 0.8755, 0.4469], ["O", 0.3308, 0.3208, 0.8108], ["Ga", 0.596, 0.6398, 0.9345], ["Ga", 0.172, 0.2718, 0.6228], ["Ga", 0.4293, 0.8175, 0.6339], ["O", 0.9133, 0.3505, 0.6987], ["Zn", 0.4809, 0.0898, 0.8019], ["O", 0.2997, 0.8457, 0.97], ["Ga", 0.8897, 0.2367, 0.5861], ["Ga", 0.023, 0.5494, 0.5917], ["Zn", 0.3009, 0.1885, 0.5617], ["O", 0.3734, 0.484, 0.6568], ["O", 0.5216, 0.3968, 0.8652], ["O", 0.9995, 0.5478, 0.4835], ["Ga", 0.081, 0.7744, 0.553], ["O", 0.3794, 0.5836, 0.8275], ["O", 0.5771, 0.4578, 0.6137], ["O", 0.03, 0.143, 0.6932], ["O", 0.4427, 0.7205, 0.5052], ["O", 0.5223, 0.6276, 0.6873], ["O", 0.2454, 0.9706, 0.8956], ["O", 0.1547, 0.5915, 0.7844], ["O", 0.96, 0.0982, 0.473], ["O", 0.8091, 0.2823, 0.9218], ["O", 0.4428, 0.8354, 0.6875], ["Zn", 0.3232, 0.6398, 0.5359], ["O", 0.6521, 0.0378, 0.7946], ["Ga", 0.8102, 0.6669, 0.5497], ["O", 0.4699, 0.937, 0.8949], ["O", 0.5237, 0.319, 0.6835], ["O", 0.9357, 0.6969, 0.7262], ["Ga", 0.8918, 0.1926, 0.7072], ["Zn", 0.0845, 0.6468, 0.7418], ["O", 0.4713, 0.5419, 0.933], ["O", 0.1481, 0.395, 0.6592], ["Ga", 0.4398, 0.3921, 0.9206], ["O", 0.0109, 0.2694, 0.6183], ["O", 0.8428, 0.6434, 0.8144], ["O", 0.3924, 0.1921, 0.5166], ["O", 0.552, 0.7485, 0.6113], ["O", 0.1699, 0.5882, 0.5956], ["Ga", 0.5881, 0.6716, 0.4968], ["Zn", 0.143, 0.996, 0.5657], ["O", 0.6014, 0.3169, 0.5432], ["O", 0.9495, 0.4842, 0.8994], ["Zn", 0.2489, 0.2074, 0.8415], ["Zn", 0.4954, 0.2954, 0.4933], ["Ga", 0.301, 0.5689, 0.6206], ["O", 0.9334, 0.5105, 0.6324], ["O", 0.4004, 0.6035, 0.582], ["O", 0.6699, 0.6733, 0.7492], ["O", 0.9368, 0.6356, 0.9543], ["Zn", 0.5478, 0.0355, 0.6191], ["O", 0.7214, 0.6276, 0.5931], ["O", 0.7173, 0.2834, 0.7255], ["Ga", 0.8679, 0.6183, 0.9073], ["O", 0.2593, 0.5993, 0.7178], ["O", 0.0977, 0.3493, 0.9501]]}, "structure_after_r2scan": {"lattice_angstrom": [[11.81, 0.0, 0.0], [0.0, 11.81, 0.0], [0.0, 0.0, 34.993]], "sites_fractional": [["In", 0.9317, 0.9879, 0.4251], ["In", 0.2714, 0.2701, 0.4207], ["In", 0.9919, 0.4938, 0.4282], ["In", 0.2408, 0.7484, 0.4128], ["In", 0.4949, 0.9651, 0.4153], ["In", 0.7318, 0.2978, 0.4331], ["In", 0.5034, 0.4855, 0.4275], ["In", 0.7295, 0.7309, 0.4176], ["P", 0.1197, 0.3738, 0.3832], ["P", 0.3824, 0.1221, 0.3816], ["P", 0.1014, 0.8878, 0.3842], ["P", 0.3773, 0.6143, 0.381], ["P", 0.6224, 0.3808, 0.3784], ["P", 0.8518, 0.1401, 0.3823], ["P", 0.6277, 0.8641, 0.3728], ["P", 0.8757, 0.6177, 0.3821], ["In", 0.9961, 0.2432, 0.3399], ["In", 0.2443, 0.0004, 0.34], ["In", 0.9978, 0.7505, 0.3389], ["In", 0.246, 0.4965, 0.3388], ["In", 0.5016, 0.2481, 0.3376], ["In", 0.7541, 0.0061, 0.3367], ["In", 0.491, 0.7392, 0.336], ["In", 0.7511, 0.5004, 0.337], ["P", 0.125, 0.125, 0.2953], ["P", 0.375, 0.375, 0.2953], ["P", 0.125, 0.625, 0.2953], ["P", 0.375, 0.875, 0.2953], ["P", 0.625, 0.125, 0.2953], ["P", 0.875, 0.375, 0.2953], ["P", 0.625, 0.625, 0.2953], ["P", 0.875, 0.875, 0.2953], ["In", 0.0, 0.0, 0.2531], ["In", 0.25, 0.25, 0.2531], ["In", 0.0, 0.5, 0.2531], ["In", 0.25, 0.75, 0.2531], ["In", 0.5, 0.0, 0.2531], ["In", 0.75, 0.25, 0.2531], ["In", 0.5, 0.5, 0.2531], ["In", 0.75, 0.75, 0.2531], ["P", 0.125, 0.375, 0.2109], ["P", 0.375, 0.125, 0.2109], ["P", 0.125, 0.875, 0.2109], ["P", 0.375, 0.625, 0.2109], ["P", 0.625, 0.375, 0.2109], ["P", 0.875, 0.125, 0.2109], ["P", 0.625, 0.875, 0.2109], ["P", 0.875, 0.625, 0.2109], ["In", 0.0, 0.25, 0.1687], ["In", 0.25, 0.0, 0.1687], ["In", 0.0, 0.75, 0.1687], ["In", 0.25, 0.5, 0.1687], ["In", 0.5, 0.25, 0.1687], ["In", 0.75, 0.0, 0.1687], ["In", 0.5, 0.75, 0.1687], ["In", 0.75, 0.5, 0.1687], ["P", 0.125, 0.125, 0.1266], ["P", 0.375, 0.375, 0.1266], ["P", 0.125, 0.625, 0.1266], ["P", 0.375, 0.875, 0.1266], ["P", 0.625, 0.125, 0.1266], ["P", 0.875, 0.375, 0.1266], ["P", 0.625, 0.625, 0.1266], ["P", 0.875, 0.875, 0.1266], ["In", 0.9979, 0.0026, 0.0826], ["In", 0.2508, 0.2514, 0.0849], ["In", 0.0037, 0.4998, 0.0846], ["In", 0.2422, 0.7545, 0.0819], ["In", 0.4994, 0.0012, 0.0856], ["In", 0.746, 0.2522, 0.0816], ["In", 0.505, 0.4894, 0.0823], ["In", 0.7489, 0.7537, 0.087], ["P", 0.1286, 0.3739, 0.0426], ["P", 0.3771, 0.1254, 0.0433], ["P", 0.1122, 0.8779, 0.0378], ["P", 0.3709, 0.6177, 0.0415], ["P", 0.6133, 0.3567, 0.0359], ["P", 0.8782, 0.1312, 0.037], ["P", 0.6331, 0.8857, 0.0436], ["P", 0.8746, 0.632, 0.0471], ["In", 0.9937, 0.2706, 0.9955], ["In", 0.25, 0.0142, 0.9986], ["In", 0.9519, 0.7672, 0.9966], ["In", 0.2549, 0.4867, 0.9967], ["In", 0.4869, 0.1935, 0.9848], ["In", 0.7484, 0.0066, 0.9962], ["In", 0.5281, 0.7296, 0.0118], ["In", 0.7568, 0.495, 0.0083], ["Ga", 0.0225, 0.9916, 0.6968], ["Ga", 0.6525, 0.4367, 0.5212], ["Ga", 0.5963, 0.7514, 0.7019], ["Ga", 0.3774, 0.2214, 0.689], ["O", 0.0032, 0.4356, 0.5578], ["Ga", 0.7828, 0.0268, 0.6424], ["O", 0.7215, 0.7481, 0.6667], ["Ga", 0.6662, 0.2051, 0.9225], ["Zn", 0.7948, 0.7888, 0.8416], ["Ga", 0.0015, 0.4966, 0.9504], ["O", 0.7827, 0.8222, 0.5817], ["O", 0.6938, 0.5938, 0.9032], ["Ga", 0.81, 0.1407, 0.4995], ["O", 0.2838, 0.7363, 0.9112], ["Ga", 0.9175, 0.416, 0.5092], ["O", 0.3105, 0.2875, 0.7305], ["Ga", 0.7061, 0.8945, 0.4886], ["O", 0.9406, 0.6685, 0.5649], ["O", 0.196, 0.145, 0.456], ["Ga", 0.3498, 0.6309, 0.701], ["Ga", 0.3512, 0.443, 0.841], ["O", 0.8653, 0.0379, 0.8252], ["Ga", 0.7607, 0.4245, 0.7178], ["O", 0.0274, 0.7467, 0.678], ["Ga", 0.2803, 0.0844, 0.4962], ["O", 0.8887, 0.9347, 0.6677], ["O", 0.6791, 0.4741, 0.6774], ["O", 0.3794, 0.7078, 0.7543], ["O", 0.6235, 0.8949, 0.7282], ["Ga", 0.633, 0.886, 0.7797], ["O", 0.1598, 0.727, 0.5232], ["O", 0.6415, 0.1076, 0.9637], ["Ga", 0.1461, 0.3969, 0.5391], ["O", 0.1217, 0.086, 0.8328], ["O", 0.1571, 0.9474, 0.6708], ["Ga", 0.8462, 0.951, 0.5628], ["O", 0.5209, 0.8189, 0.808], ["Zn", 0.5322, 0.8377, 0.8644], ["O", 0.7673, 0.1587, 0.6692], ["O", 0.1435, 0.5955, 0.9646], ["O", 0.3687, 0.9521, 0.6171], ["O", 0.688, 0.8974, 0.8623], ["O", 0.4937, 0.6802, 0.8798], ["O", 0.6015, 0.6357, 0.4476], ["O", 0.4494, 0.4747, 0.7494], ["O", 0.9045, 0.4231, 0.9856], ["Ga", 0.1406, 0.7995, 0.6473], ["Ga", 0.6558, 0.1615, 0.759], ["O", 0.8834, 0.7598, 0.8864], ["O", 0.3234, 0.3504, 0.9626], ["O", 0.7013, 0.7477, 0.5129], ["O", 0.8448, 0.0765, 0.5957], ["Ga", 0.917, 0.8743, 0.9193], ["O", 0.2614, 0.2076, 0.6551], ["Zn", 0.7468, 0.4946, 0.6265], ["O", 0.37, 0.0838, 0.9547], ["Ga", 0.5305, 0.5933, 0.5869], ["O", 0.7623, 0.0019, 0.5218], ["O", 0.5932, 0.5265, 0.8108], ["O", 0.3963, 0.0664, 0.6797], ["Ga", 0.411, 0.3362, 0.7676], ["O", 0.3239, 0.9519, 0.5145], ["O", 0.1441, 0.6273, 0.4399], ["O", 0.7509, 0.3337, 0.6049], ["O", 0.6493, 0.9521, 0.6316], ["Ga", 0.6725, 0.794, 0.6175], ["O", 0.5574, 0.5587, 0.5348], ["O", 0.1496, 0.1087, 0.5282], ["O", 0.6495, 0.1587, 0.8702], ["O", 0.9873, 0.9135, 0.5458], ["O", 0.5651, 0.1895, 0.6274], ["O", 0.2824, 0.224, 0.8962], ["O", 0.2253, 0.5114, 0.5167], ["Ga", 0.7144, 0.0394, 0.8449], ["Ga", 0.2284, 0.9728, 0.8432], ["O", 0.9609, 0.0125, 0.8994], ["Ga", 0.1792, 0.7453, 0.9505], ["Ga", 0.98, 0.1044, 0.8555], ["O", 0.5706, 0.116, 0.7169], ["O", 0.6055, 0.3957, 0.4729], ["O", 0.1821, 0.1049, 0.6025], ["Ga", 0.8783, 0.9803, 0.7737], ["O", 0.7535, 0.3779, 0.844], ["Zn", 0.1015, 0.0136, 0.9291], ["O", 0.5118, 0.7702, 0.9536], ["Ga", 0.3809, 0.8444, 0.7841], ["O", 0.8413, 0.8832, 0.9659], ["O", 0.8616, 0.2508, 0.5336], ["O", 0.413, 0.9801, 0.7601], ["O", 0.558, 0.9118, 0.4722], ["O", 0.2641, 0.8506, 0.8162], ["O", 0.5295, 0.2804, 0.9338], ["O", 0.6456, 0.6167, 0.9853], ["O", 0.295, 0.4739, 0.8889], ["Ga", 0.4091, 0.8614, 0.4864], ["O", 0.5315, 0.2414, 0.7889], ["O", 0.0572, 0.8419, 0.9449], ["Ga", 0.2623, 0.0451, 0.6456], ["Ga", 0.4898, 0.9789, 0.713], ["Ga", 0.8701, 0.7834, 0.6819], ["O", 0.7859, 0.8503, 0.786], ["O", 0.0705, 0.3279, 0.4983], ["Ga", 0.2439, 0.6227, 0.777], ["Ga", 0.1246, 0.6078, 0.4908], ["O", 0.3548, 0.0806, 0.8425], ["Zn", 0.2294, 0.4117, 0.7019], ["Ga", 0.624, 0.2199, 0.6798], ["O", 0.8724, 0.3761, 0.4575], ["Ga", 0.7486, 0.4943, 0.8106], ["O", 0.1353, 0.1341, 0.966], ["O", 0.9916, 0.9263, 0.7436], ["Ga", 0.5163, 0.4716, 0.6697], ["Ga", 0.9703, 0.3833, 0.6576], ["O", 0.6967, 0.1615, 0.4666], ["Ga", 0.5042, 0.5985, 0.7745], ["O", 0.7914, 0.5051, 0.7602], ["Ga", 0.597, 0.3117, 0.5961], ["O", 0.2851, 0.7213, 0.6558], ["Ga", 0.206, 0.2608, 0.9409], ["O", 0.3591, 0.8652, 0.4363], ["Ga", 0.7805, 0.6737, 0.7651], ["O", 0.3915, 0.3611, 0.4503], ["Ga", 0.3622, 0.6126, 0.898], ["Zn", 0.6003, 0.2968, 0.8421], ["O", 0.1317, 0.8448, 0.5979], ["Zn", 0.5838, 0.5496, 0.8641], ["O", 0.9747, 0.254, 0.8627], ["Ga", 0.0703, 0.1777, 0.4884], ["Ga", 0.8678, 0.3448, 0.8834], ["O", 0.7891, 0.5057, 0.5295], ["O", 0.2153, 0.3319, 0.581], ["O", 0.81, 0.1087, 0.7516], ["Ga", 0.3893, 0.8464, 0.9331], ["Ga", 0.3558, 0.0727, 0.9014], ["O", 0.807, 0.8709, 0.4486], ["O", 0.3109, 0.3258, 0.8105], ["Ga", 0.5804, 0.6345, 0.9375], ["Ga", 0.1461, 0.2649, 0.6245], ["Ga", 0.4083, 0.8123, 0.6367], ["O", 0.8942, 0.3518, 0.7016], ["Zn", 0.4588, 0.0877, 0.8014], ["O", 0.2846, 0.8516, 0.9725], ["Ga", 0.8632, 0.2385, 0.5868], ["Ga", 0.9981, 0.548, 0.5935], ["Zn", 0.274, 0.1884, 0.5625], ["O", 0.3431, 0.4927, 0.6638], ["O", 0.4905, 0.4002, 0.8663], ["O", 0.9835, 0.5475, 0.4857], ["Ga", 0.0558, 0.7748, 0.5582], ["O", 0.3429, 0.5784, 0.8154], ["O", 0.5449, 0.4558, 0.6157], ["O", 0.006, 0.1419, 0.6966], ["O", 0.4244, 0.7199, 0.5059], ["O", 0.5008, 0.6251, 0.6864], ["O", 0.2254, 0.9782, 0.8963], ["O", 0.1065, 0.6802, 0.7799], ["O", 0.946, 0.0956, 0.4746], ["O", 0.7961, 0.2809, 0.9239], ["O", 0.4727, 0.8442, 0.6834], ["Zn", 0.3067, 0.6456, 0.5377], ["O", 0.6297, 0.0422, 0.7976], ["Ga", 0.7855, 0.6648, 0.5516], ["O", 0.4508, 0.9404, 0.8977], ["O", 0.4999, 0.3193, 0.684], ["O", 0.8759, 0.7065, 0.727], ["Ga", 0.8678, 0.1939, 0.7098], ["Zn", 0.0415, 0.717, 0.7347], ["O", 0.4542, 0.5367, 0.9362], ["O", 0.1243, 0.3885, 0.6605], ["Ga", 0.4215, 0.387, 0.9193], ["O", 0.9838, 0.2684, 0.6196], ["O", 0.8004, 0.6421, 0.8169], ["O", 0.3702, 0.1947, 0.5187], ["O", 0.5232, 0.7477, 0.6083], ["O", 0.1339, 0.6051, 0.6083], ["Ga", 0.5697, 0.6692, 0.4976], ["Zn", 0.1112, 0.9983, 0.5691], ["O", 0.5772, 0.3183, 0.5448], ["O", 0.9268, 0.4862, 0.8999], ["Zn", 0.2344, 0.2097, 0.8414], ["Zn", 0.4751, 0.298, 0.4954], ["Ga", 0.2719, 0.5634, 0.6236], ["O", 0.9102, 0.5105, 0.6348], ["O", 0.3702, 0.5987, 0.5855], ["O", 0.6261, 0.6812, 0.7504], ["O", 0.9172, 0.6371, 0.9547], ["Zn", 0.5075, 0.0377, 0.6269], ["O", 0.6962, 0.6248, 0.5946], ["O", 0.6992, 0.2845, 0.7276], ["Ga", 0.8466, 0.6205, 0.908], ["O", 0.2315, 0.5615, 0.7265], ["O", 0.084, 0.3556, 0.9489]]}, "definitions": "The barrier for holes is the channel's valence edge less the insulator's, and that for electrons is the insulator's conduction edge less the channel's. By our own rule, the glass's valence edge passes over one filled level for every 20 anions, which in oxides usually puts it 0.2 to 0.7 eV under the highest, and with nitrogen can put it further. Its conduction edge passes over up to as many empty levels that are spread over fewer than ten atoms.", "run_times": ["r²SCAN and HSE06 on the channel's crystal in our DFT code (8 atoms): 28 s on 16 vCPUs (AMD EPYC).", "melt, quench and vibrations of the glass with PET-MAD, 6 runs (132 atoms): 1,485 to 2,927 s each on 4 vCPUs (AMD EPYC, Intel Xeon).", "r²SCAN relaxation of the glass in our DFT code, 6 runs (132 atoms): 307 to 552 s each on 16 vCPUs (Intel Xeon).", "levels of the glass in our DFT code, once with HSE06 and twice with dielectric-dependent PBE0, 6 runs (132 atoms): 483 to 1,425 s each on 16 vCPUs (AMD EPYC, Intel Xeon).", "melt and quench of the insulator on the channel with PET-MAD, 10 runs (280 atoms): 836 to 1,885 s each on 16 vCPUs (AMD EPYC, Intel Xeon).", "r²SCAN relaxation of the stack in our DFT code, 10 runs (280 atoms): 402 to 756 s each on 16 vCPUs (Intel Xeon)."]}